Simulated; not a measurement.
{"material": "amorphous SiO₂/largely crystalline HfO₂ with an oxide layer of 75% Sc and 25% Nb", "family": "dipole layers between amorphous silica and largely crystalline hafnia", "design": {"dopant": "Sc", "codopant": "Nb", "share": 25}, "added_cations_1e14_per_cm2": {"Nb": 1.81, "Sc": 5.44}, "method": "Learned potentials made this structure. NEP89 quenched the two films, and PET-MAD relaxed them, and then, with every mass set to 25 u, melted the middle of the stack at 5000 K, held it at 3200 K for 4.5 ps, cooled it to 1400 K in 9 ps and then to 100 K, and relaxed it. r²SCAN at 500 eV (PAW, Γ point, dipole correction) then relaxed it for up to 12 steps, towards 0.12 eV/Å. Atoms tagged 0 stayed where the potentials put them, and those tagged 2 moved as one body. The undoped stacks' and crystalline oxides' values were calculated beforehand in the DFT code, with the same PAW files. A threshold shift is the vacuum step of a blank, which is the same stack with a layer of HfO₂, less this stack's.", "check_against_measurements": "This method missed its check: for six elements, differences between mean shifts were 0.32 V off, where 0.25 was allowed and predicting no change gives 0.44. That supports a large change's direction, and not its size. The other quantities are unchecked. No measured shift was compared for Nb. Measured with Sc alone, in other stacks: −0.05 V for a whole film of its oxide, with fixed charge taken out (Adachi et al., ECS Transactions 11(4), 157, 2007).", "limits": "There is no silicon channel, gate metal or fixed charge, and the layer was put at the interface by hand. The potentials have no explicit long-range electrostatics. PET-MAD's energies favour large dipoles more than r²SCAN's do, so it probably exaggerates differences between layers. The slab's free faces can set its gap. The melt's height is fixed by an assumed volume for each oxide, which the added thickness mostly repeats.", "note": "This is one small glass. Its step scatters from glass to glass by 0.6 to 1.2 V, depending on the layer, so only the mean of many is a prediction. A state's shares are as the DFT code divides it among the atoms, and another division would give other shares.", "zero_of_the_shifts": "The blank only adds HfO₂ to HfO₂, which should shift nothing, yet its vacuum step lies 0.26 ± 0.05 V from that of the stack with no layer, for an unknown cause. So the zero of these shifts is unsure by about that much, and those from the blank were mostly more negative than the measured ones. This layer's mean shift is negative from the blank and positive from the stack with no layer, so the calculation doesn't show which way it moves a threshold.", "threshold_shift_of_all_cells_V": {"mean": -0.209, "standard_error": 0.058, "cells": 128, "mean_from_the_stack_with_no_layer": 0.055}, "r2SCAN": {"vacuum_step_hafnia_less_silica_eV": -0.267, "slab_gap_eV": 3.095, "highest_filled_state_shares": {"Si": 0.0, "O": 0.95, "Hf": 0.05, "Sc": 0.0, "Nb": 0.0}, "lowest_empty_state_shares": {"Si": 0.01, "O": 0.31, "Hf": 0.03, "Sc": 0.08, "Nb": 0.57}, "threshold_shift_V": -0.894, "largest_force_left_eV_per_angstrom": 0.063, "dopants": {"Nb": {"effective_coordination_number": 4.56, "oxygen_bond_angstrom": 1.918, "share_of_its_oxygens_on_Si": 0.5, "share_of_its_oxygens_on_Hf": 0.3}, "Sc": {"effective_coordination_number": 4.69, "oxygen_bond_angstrom": 2.068, "share_of_its_oxygens_on_Si": 0.38, "share_of_its_oxygens_on_Hf": 0.62}}, "Si_O_Si_bridges": 40, "oxygens_on_one_Si": 16, "O_O_bonds": 0}, "structure_from_the_learned_potentials": {"cell_angstrom": [10.5, 10.5, 29.0], "elements": "Si Si O O Si O Si O Si Si O O O O O O Si O O Si O O Si O O O O O Si O O O O Si O O Si Si O O Si O Si Si O O Si Si O O O O O O Si O O O O O O O Si O O Si O Si Si O O Si O O O O O O Hf O Hf O O O Hf O O O O O O O Hf O O Hf O O O Hf O Hf Hf Hf Hf O Hf O Hf Hf O Hf O O O O O Hf O O Hf Hf O O Hf Hf O O O O O O O O O Hf Hf O O O Hf O Hf Hf O Sc O O O O O O Sc Sc Sc Sc O O O Sc O O Nb O Nb O", "tags": "0101000011100001110111100100111111100110000111000101011000111001111011102221111221112111112212221111212212212112212121122121211112111222112111121111111111111111111111", "positions_angstrom": [[4.026, 0.804, 5.986], [10.242, 3.592, 10.907], [7.85, 9.579, 5.14], [9.523, 4.231, 12.154], [6.425, 9.243, 5.898], [7.815, 1.216, 8.354], [9.622, 6.257, 5.815], [5.628, 2.714, 8.633], [6.482, 2.5, 16.14], [2.781, 2.828, 10.464], [3.142, 5.205, 13.071], [0.784, 2.546, 5.295], [5.471, 4.987, 5.346], [0.204, 5.222, 5.115], [9.85, 6.064, 7.434], [7.995, 6.539, 9.699], [7.174, 2.522, 9.092], [1.713, 9.937, 9.324], [6.724, 6.075, 7.407], [7.17, 5.474, 8.831], [10.332, 4.375, 9.517], [3.496, 4.126, 9.89], [1.701, 4.793, 12.53], [9.876, 7.841, 5.468], [8.093, 5.905, 5.306], [2.17, 8.08, 11.019], [2.8, 4.302, 5.234], [1.184, 4.244, 7.308], [8.546, 7.879, 10.426], [5.742, 0.512, 12.255], [1.403, 6.354, 9.091], [2.233, 1.934, 9.261], [8.383, 0.042, 11.879], [4.766, 4.102, 8.9], [5.751, 5.188, 9.574], [3.598, 0.368, 7.519], [8.024, 10.09, 8.263], [1.061, 7.048, 10.525], [8.005, 7.968, 11.971], [4.524, 2.376, 5.83], [1.084, 0.961, 5.598], [5.212, 10.276, 5.514], [9.383, 9.387, 5.71], [8.392, 1.654, 11.612], [9.748, 2.058, 10.725], [3.821, 2.224, 11.498], [1.238, 4.073, 5.696], [2.177, 0.593, 8.308], [4.113, 4.438, 7.487], [2.029, 10.3, 15.735], [6.049, 7.687, 5.499], [1.003, 10.369, 11.948], [2.629, 0.649, 5.118], [8.1, 9.244, 9.643], [9.289, 1.229, 16.42], [6.734, 9.429, 7.5], [9.28, 9.691, 7.315], [1.032, 0.646, 7.186], [7.855, 3.97, 8.707], [1.483, 3.481, 11.352], [0.983, 5.953, 11.704], [10.432, 10.447, 5.017], [4.257, 4.004, 5.929], [7.203, 2.268, 10.703], [5.316, 8.263, 12.397], [2.035, 9.697, 10.912], [3.554, 10.218, 11.084], [0.467, 5.274, 8.328], [4.144, 0.766, 12.146], [10.148, 7.806, 10.418], [8.78, 7.525, 16.191], [6.55, 6.152, 5.813], [5.499, 9.768, 23.171], [7.965, 8.349, 21.829], [2.949, 9.892, 23.285], [10.129, 1.135, 15.046], [0.965, 4.146, 13.798], [10.472, 1.005, 21.117], [9.503, 3.588, 14.256], [10.472, 9.919, 23.328], [9.801, 1.345, 22.975], [4.378, 5.626, 15.408], [0.257, 8.131, 21.234], [7.441, 0.17, 19.775], [9.568, 4.682, 22.842], [3.024, 8.123, 18.424], [4.479, 3.345, 19.293], [10.234, 1.583, 17.769], [5.426, 5.028, 21.157], [0.338, 4.732, 21.345], [3.06, 6.549, 23.212], [7.989, 4.497, 21.658], [3.586, 1.112, 15.433], [0.564, 3.008, 23.121], [8.434, 6.374, 23.302], [6.72, 9.953, 21.602], [2.916, 1.464, 17.62], [6.663, 3.744, 14.781], [2.243, 4.706, 17.349], [8.123, 7.414, 18.117], [5.529, 1.293, 21.366], [4.875, 8.166, 19.038], [4.204, 8.231, 22.723], [1.894, 3.004, 21.596], [1.446, 2.818, 17.43], [2.717, 8.258, 21.309], [1.605, 9.955, 21.678], [4.488, 10.213, 19.146], [4.256, 1.045, 22.976], [9.345, 0.234, 19.203], [7.182, 6.473, 19.716], [9.626, 8.024, 22.88], [0.374, 6.434, 23.184], [9.932, 6.433, 18.301], [2.794, 4.796, 21.368], [7.009, 2.949, 19.573], [5.782, 1.735, 23.983], [2.644, 9.979, 17.752], [1.132, 6.434, 15.453], [8.651, 2.954, 23.684], [6.93, 6.323, 21.785], [6.213, 4.659, 19.034], [8.04, 0.864, 22.254], [8.884, 5.42, 14.676], [4.323, 4.932, 22.877], [1.341, 8.444, 15.134], [1.244, 9.951, 19.461], [5.429, 8.282, 21.003], [7.213, 5.666, 17.294], [3.48, 3.009, 23.046], [9.309, 8.796, 19.105], [10.17, 8.733, 14.006], [0.95, 8.646, 17.135], [5.552, 6.761, 23.159], [2.734, 1.14, 21.454], [1.687, 6.459, 21.614], [5.528, 1.597, 19.268], [1.744, 6.31, 19.615], [6.012, 4.288, 23.663], [6.322, 1.33, 17.438], [0.751, 7.912, 18.95], [6.385, 8.473, 17.729], [3.054, 4.83, 19.147], [6.841, 2.802, 22.744], [8.672, 2.056, 13.149], [10.06, 5.765, 16.418], [2.995, 8.014, 14.195], [7.174, 9.358, 14.38], [5.622, 1.458, 15.188], [4.386, 9.937, 16.467], [10.477, 3.787, 16.158], [6.46, 6.697, 14.364], [2.459, 4.831, 15.289], [6.341, 10.081, 16.396], [4.365, 6.881, 13.599], [8.46, 7.41, 14.288], [3.408, 0.696, 13.539], [1.721, 3.193, 19.451], [8.177, 2.393, 16.032], [10.044, 0.074, 13.263], [4.633, 6.054, 18.741], [8.547, 10.464, 17.106], [6.23, 5.306, 15.642], [2.588, 2.858, 15.573], [6.699, 9.401, 12.601], [5.784, 3.717, 17.034]]}, "structure_after_r2SCAN": {"cell_angstrom": [10.5, 10.5, 29.0], "elements": "Si Si O O Si O Si O Si Si O O O O O O Si O O Si O O Si O O O O O Si O O O O Si O O Si Si O O Si O Si Si O O Si Si O O O O O O Si O O O O O O O Si O O Si O Si Si O O Si O O O O O O Hf O Hf O O O Hf O O O O O O O Hf O O Hf O O O Hf O Hf Hf Hf Hf O Hf O Hf Hf O Hf O O O O O Hf O O Hf Hf O O Hf Hf O O O O O O O O O Hf Hf O O O Hf O Hf Hf O Sc O O O O O O Sc Sc Sc Sc O O O Sc O O Nb O Nb O", "tags": "0101000011100001110111100100111111100110000111000101011000111001111011102221111221112111112212221111212212212112212121122121211112111222112111121111111111111111111111", "positions_angstrom": [[4.026, 0.804, 5.986], [10.309, 3.556, 10.888], [7.85, 9.579, 5.14], [9.558, 4.147, 12.14], [6.425, 9.243, 5.898], [7.815, 1.216, 8.354], [9.622, 6.257, 5.815], [5.628, 2.714, 8.633], [6.808, 2.267, 16.017], [2.825, 2.776, 10.479], [3.269, 5.107, 12.991], [0.784, 2.546, 5.295], [5.471, 4.987, 5.346], [0.204, 5.222, 5.115], [9.85, 6.064, 7.434], [8.036, 6.51, 9.674], [7.186, 2.516, 9.114], [1.751, 9.883, 9.268], [6.724, 6.075, 7.407], [7.179, 5.463, 8.824], [10.338, 4.394, 9.526], [3.525, 4.087, 9.91], [1.784, 4.76, 12.529], [9.876, 7.841, 5.468], [8.093, 5.905, 5.306], [2.266, 8.027, 10.968], [2.8, 4.302, 5.234], [1.184, 4.244, 7.308], [8.624, 7.846, 10.377], [5.915, 0.426, 12.043], [1.461, 6.312, 9.07], [2.24, 1.915, 9.267], [8.548, -0.05, 11.78], [4.772, 4.101, 8.901], [5.76, 5.19, 9.569], [3.598, 0.368, 7.519], [8.024, 10.09, 8.263], [1.134, 7.004, 10.51], [8.124, 7.911, 11.926], [4.524, 2.376, 5.83], [1.084, 0.961, 5.598], [5.212, 10.276, 5.514], [9.383, 9.387, 5.71], [8.582, 1.563, 11.554], [9.881, 2.016, 10.621], [3.877, 2.133, 11.479], [1.238, 4.073, 5.696], [2.177, 0.593, 8.308], [4.113, 4.438, 7.487], [2.378, 10.07, 15.64], [6.049, 7.687, 5.499], [1.194, 10.347, 11.884], [2.629, 0.649, 5.118], [8.124, 9.195, 9.608], [9.594, 0.931, 16.374], [6.734, 9.429, 7.5], [9.28, 9.691, 7.315], [1.032, 0.646, 7.186], [7.852, 3.961, 8.689], [1.534, 3.454, 11.339], [1.052, 5.925, 11.707], [10.432, 10.447, 5.017], [4.257, 4.004, 5.929], [7.352, 2.252, 10.719], [5.486, 8.212, 12.428], [2.169, 9.639, 10.828], [3.703, 10.146, 10.907], [0.467, 5.274, 8.328], [4.306, 0.647, 12.013], [10.223, 7.762, 10.361], [9.109, 7.449, 16.172], [6.55, 6.152, 5.813], [5.85, 9.471, 23.075], [8.316, 8.052, 21.732], [3.3, 9.595, 23.188], [10.443, 0.752, 15.034], [1.054, 4.115, 13.788], [10.782, 0.743, 21.005], [9.567, 3.483, 14.256], [10.823, 9.622, 23.231], [10.152, 1.048, 22.878], [4.822, 5.264, 15.202], [0.612, 7.834, 21.143], [7.712, -0.086, 19.666], [9.919, 4.386, 22.745], [3.354, 7.868, 18.241], [4.883, 3.08, 19.122], [10.539, 1.34, 17.699], [5.786, 4.719, 21.056], [0.692, 4.434, 21.248], [3.412, 6.252, 23.116], [8.34, 4.2, 21.561], [3.867, 0.947, 15.318], [0.915, 2.711, 23.024], [8.785, 6.078, 23.206], [7.072, 9.656, 21.505], [3.205, 1.276, 17.458], [7.249, 3.559, 14.608], [2.611, 4.452, 17.25], [8.476, 7.264, 18.1], [5.88, 0.996, 21.269], [5.175, 7.889, 18.936], [4.555, 7.934, 22.626], [2.245, 2.707, 21.499], [1.724, 2.616, 17.302], [3.068, 7.961, 21.212], [1.956, 9.658, 21.582], [4.814, 9.956, 19.001], [4.607, 0.748, 22.879], [9.635, 0.044, 19.159], [7.554, 6.207, 19.627], [9.977, 7.727, 22.783], [0.725, 6.138, 23.087], [10.27, 6.261, 18.251], [3.145, 4.499, 21.271], [7.402, 2.683, 19.399], [6.132, 1.438, 23.887], [2.999, 9.777, 17.656], [1.419, 6.248, 15.479], [9.002, 2.658, 23.587], [7.281, 6.026, 21.688], [6.597, 4.404, 18.888], [8.391, 0.568, 22.157], [9.033, 5.366, 14.689], [4.674, 4.635, 22.78], [1.596, 8.257, 15.102], [1.684, 9.686, 19.429], [5.762, 8.019, 20.892], [7.638, 5.477, 17.182], [3.831, 2.712, 22.949], [9.683, 8.617, 19.088], [10.456, 8.539, 13.894], [1.235, 8.517, 17.089], [5.903, 6.464, 23.062], [3.085, 0.843, 21.357], [2.038, 6.162, 21.518], [5.903, 1.324, 19.175], [2.132, 6.054, 19.512], [6.363, 3.991, 23.566], [6.569, 1.122, 17.284], [1.147, 7.689, 18.879], [6.692, 8.226, 17.66], [3.411, 4.548, 19.053], [7.192, 2.505, 22.647], [9.011, 1.863, 13.097], [10.31, 5.592, 16.381], [3.293, 7.748, 14.27], [7.46, 9.312, 14.328], [5.872, 1.396, 15.004], [4.726, 9.777, 16.331], [10.65, 3.603, 16.113], [6.736, 6.659, 14.349], [2.784, 4.665, 15.201], [6.658, 9.813, 16.331], [4.657, 6.69, 13.586], [8.73, 7.386, 14.278], [3.669, 0.45, 13.438], [2.082, 2.923, 19.338], [8.491, 2.082, 15.935], [10.23, -0.082, 13.204], [4.993, 5.789, 18.659], [8.808, 10.222, 17.102], [6.732, 5.122, 15.482], [2.78, 2.668, 15.406], [6.862, 9.35, 12.563], [6.208, 3.561, 16.843]]}, "run_times": ["melt and quench of 2 cells with the learned potential PET-MAD, 64 runs (166 atoms): 2,977 to 4,756 s each on 4 vCPUs (AMD EPYC, Intel Xeon).", "r²SCAN relaxation, 128 runs (166 atoms): 106 to 1,069 s each on 16 vCPUs (AMD EPYC, Intel Xeon).", "HSE06 single point, 4 runs (166 atoms): 467 to 502 s each on 16 vCPUs (AMD EPYC)."]}